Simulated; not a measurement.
{"material": "amorphous Zn₅₈Sn₄₂ oxide", "family": "amorphous oxide semiconductors", "design": {"base": "Zn", "second": "Sn", "second_percent": 42, "third": null, "third_percent": 0, "fourth": null, "fourth_percent": 0}, "nominal_atomic_percent": {"O": 58.68, "Sn": 17.36, "Zn": 23.97}, "method": "One cell of this glass, which learned potentials quenched from the melt and DFT then relaxed. One cell's values scatter about the glass's. Springs kept the hot anions from pairing. So fast a quench leaves more disorder than a real glass has, and the composition may really crystallise or unmix. VASP then calculated the cells in r²SCAN+rVV10 at one k-point, without spin. A cell counts as relaxed if no force is over 0.15 eV/Å. A learned potential proposes how the ions follow a strain or a field, and directions in which it slides are pinned. That can leave one cell's modulus a fifth too high. The moduli are Voigt's averages, an upper bound. Neighbours are counted within 1.32 times the cation's usual distance to its three nearest anions, and their means are over the cations. The mean bond length averages each kind of bond's median. The formation energy is from the elements' crystals and molecules, whose runs had their own cutoff and k-meshes, with no correction. The electrons' responses are plain r²SCAN's. The spectrum is of independent electrons on a finer mesh, with the empty bands raised by HSE06's shift. Tauc's line is fitted where α is 30,000 to 200,000 per cm, and no gap is given where it ends well below the cells' lowest transitions. The index is at 633 nm, from ε∞ in a finite field, with that spectrum's dispersion.", "check_against_measurements": {"summary": "Against measurements on dense films and bulk glasses of oxides and oxynitrides, this method's mean error, and its root-mean-square error in a change, were: density 1% low and 5% (45 cases); Young's modulus 18% low and 21% (29 cases); index 1% high and 3% (34 cases); dielectric constant κ 3% low and 37% (76 cases); Tauc gap 13% low and 23% (31 cases, and 1 with no value). Over amorphous materials of all sorts, they were 1% high and 2% for 50 bond lengths, and 1% high and 13% for 53 coordination numbers. No formation energy or thermal conductivity was compared.", "properties": {"density": {"bar": "met", "least_change_taken_as_resolved": "12%"}, "Young's modulus": {"bar": "missed, with an error in a change of 21% (23% among films), against a bar of 11% and 64% for predicting no change", "least_change_taken_as_resolved": "26%"}, "refractive index": {"bar": "missed, with an error in a change of 4.1% among films, against a bar of 3.5% and 19% for predicting no change", "least_change_taken_as_resolved": "7%"}, "dielectric constant κ": {"bar": "missed, with an error in a change of 37% (45% among films), against a bar of 15% and 90% for predicting no change", "least_change_taken_as_resolved": "57%"}, "mean bond length": {"bar": "missed, with an error in a change of 2.7% among films, against a bar of 2% and 22% for predicting no change", "least_change_taken_as_resolved": "4%"}, "mean coordination number": {"bar": "missed, with an error in a change of 13% (15% among films), against a bar of 10% and 69% for predicting no change", "least_change_taken_as_resolved": "17%"}}}, "atoms_in_the_cell": {"O": 60, "Sn": 18, "Zn": 24}, "density_g_per_cm3": 6.176, "youngs_modulus_gpa": 117.801, "mean_coordination": 5.0, "mean_bond_length_angstrom": 2.037, "formation_energy_ev_per_atom": -1.66, "bulk_modulus_gpa": 110.503, "shear_modulus_gpa": 44.543, "failures": [], "structure_from_the_learned_potential": {"cubic_cell_side_angstrom": 10.792, "positions_angstrom": {"O": [[2.507, 1.241, 0.732], [5.748, 5.284, 2.882], [9.61, 0.218, 5.183], [0.601, 3.021, 3.825], [1.701, 9.242, 10.368], [3.99, 8.965, 4.429], [8.094, 9.333, 2.619], [8.691, 2.491, 10.395], [0.344, 5.356, 2.467], [0.261, 0.359, 2.385], [3.965, 3.878, 10.404], [4.813, 0.632, 5.266], [7.039, 9.884, 10.126], [5.609, 2.59, 2.48], [0.246, 7.776, 7.372], [4.953, 5.997, 7.857], [7.273, 4.11, 8.233], [8.238, 5.123, 5.828], [1.042, 10.235, 7.728], [5.285, 10.56, 1.74], [2.912, 0.674, 3.355], [3.485, 9.671, 6.815], [5.882, 7.937, 2.792], [1.141, 9.481, 4.749], [2.292, 5.04, 7.363], [3.61, 6.196, 1.55], [8.068, 3.846, 2.551], [6.11, 7.284, 5.512], [2.84, 8.647, 1.949], [9.324, 7.977, 5.271], [5.396, 4.256, 5.752], [10.743, 7.87, 2.113], [6.014, 1.819, 10.45], [8.403, 6.514, 3.247], [10.288, 2.577, 6.853], [7.498, 7.436, 0.637], [9.664, 10.135, 0.151], [10.598, 0.965, 9.372], [2.958, 3.639, 2.634], [9.303, 9.665, 7.923], [1.645, 6.007, 10.429], [3.087, 7.672, 8.843], [3.082, 6.102, 4.494], [4.865, 2.015, 8.123], [1.776, 1.394, 5.979], [8.524, 1.255, 1.945], [7.012, 9.749, 5.149], [10.025, 7.64, 10.159], [2.003, 2.732, 8.871], [7.266, 2.386, 5.358], [3.984, 10.767, 9.73], [4.828, 8.147, 10.723], [0.294, 2.85, 1.156], [7.902, 6.981, 7.809], [0.156, 5.663, 5.4], [6.41, 4.381, 0.441], [7.349, 0.876, 7.741], [10.154, 5.042, 8.167], [5.869, 9.215, 7.922], [9.137, 5.209, 0.46]], "Sn": [[4.031, 7.327, 3.224], [2.887, 7.585, 0.136], [10.779, 6.3, 0.693], [10.505, 9.405, 6.194], [2.813, 10.621, 5.169], [0.986, 1.497, 7.834], [10.111, 1.224, 0.625], [5.279, 9.202, 5.985], [5.819, 0.369, 9.017], [7.184, 2.491, 1.13], [4.515, 4.295, 1.553], [7.451, 5.679, 1.675], [6.595, 5.643, 6.86], [10.723, 9.37, 9.398], [9.574, 6.406, 6.783], [7.492, 8.054, 4.128], [1.752, 2.022, 2.38], [6.312, 9.023, 1.071]], "Zn": [[3.508, 10.442, 0.966], [8.371, 3.312, 6.686], [3.428, 1.929, 9.955], [0.587, 4.29, 6.776], [1.114, 9.382, 2.651], [9.144, 8.548, 1.118], [7.734, 0.586, 5.834], [2.877, 9.646, 8.634], [9.191, 10.791, 3.241], [1.798, 4.858, 3.696], [2.474, 4.557, 9.312], [8.737, 1.199, 8.883], [5.396, 2.284, 6.3], [6.559, 3.77, 4.043], [10.314, 6.65, 3.779], [7.726, 8.706, 8.647], [1.848, 6.86, 7.678], [4.964, 0.89, 3.286], [5.707, 3.504, 9.299], [8.832, 4.414, 9.483], [0.002, 1.769, 5.067], [5.063, 7.612, 8.858], [9.978, 3.759, 2.545], [3.798, 5.281, 6.148]]}}, "structure_relaxed_by_dft": {"cubic_cell_side_angstrom": 10.785, "positions_angstrom": {"O": [[2.479, 1.236, 0.722], [5.729, 5.298, 2.882], [9.599, 0.213, 5.185], [0.603, 3.024, 3.83], [1.701, 9.237, 10.371], [3.995, 8.951, 4.414], [8.088, 9.328, 2.612], [8.681, 2.487, 10.383], [0.345, 5.349, 2.47], [0.257, 0.36, 2.388], [3.958, 3.876, 10.397], [4.806, 0.623, 5.271], [7.037, 9.888, 10.123], [5.594, 2.592, 2.474], [0.241, 7.776, 7.371], [4.946, 5.992, 7.854], [7.265, 4.11, 8.223], [8.24, 5.121, 5.829], [1.043, 10.224, 7.729], [5.285, 10.56, 1.748], [2.905, 0.669, 3.347], [3.464, 9.617, 6.799], [5.885, 7.928, 2.783], [1.136, 9.463, 4.747], [2.297, 5.045, 7.352], [3.615, 6.185, 1.534], [8.049, 3.846, 2.549], [6.106, 7.276, 5.511], [2.839, 8.63, 1.954], [9.315, 7.971, 5.271], [5.4, 4.256, 5.748], [10.735, 7.868, 2.114], [6.003, 1.823, 10.443], [8.397, 6.505, 3.245], [10.282, 2.57, 6.849], [7.496, 7.435, 0.629], [9.657, 10.13, 0.137], [10.608, 0.982, 9.372], [2.954, 3.631, 2.637], [9.296, 9.673, 7.919], [1.645, 6.001, 10.43], [3.087, 7.665, 8.849], [3.079, 6.095, 4.492], [4.858, 2.015, 8.112], [1.766, 1.364, 5.969], [8.517, 1.253, 1.943], [7.0, 9.744, 5.132], [10.03, 7.628, 10.146], [2.023, 2.734, 8.846], [7.266, 2.383, 5.343], [3.986, 10.754, 9.73], [4.836, 8.135, 10.721], [0.286, 2.855, 1.161], [7.898, 6.982, 7.808], [0.166, 5.662, 5.403], [6.403, 4.385, 0.436], [7.345, 0.885, 7.732], [10.149, 5.036, 8.165], [5.866, 9.225, 7.911], [9.127, 5.204, 0.465]], "Sn": [[4.037, 7.307, 3.217], [2.889, 7.581, 0.138], [10.771, 6.291, 0.701], [10.495, 9.4, 6.191], [2.812, 10.595, 5.158], [0.99, 1.493, 7.827], [10.104, 1.227, 0.621], [5.276, 9.192, 5.975], [5.817, 0.378, 9.01], [7.176, 2.488, 1.128], [4.505, 4.29, 1.553], [7.438, 5.684, 1.67], [6.595, 5.64, 6.86], [10.724, 9.357, 9.388], [9.571, 6.402, 6.783], [7.489, 8.05, 4.122], [1.745, 2.021, 2.379], [6.311, 9.024, 1.072]], "Zn": [[3.5, 10.441, 0.976], [8.369, 3.298, 6.68], [3.431, 1.929, 9.956], [0.6, 4.279, 6.778], [1.115, 9.375, 2.655], [9.142, 8.544, 1.108], [7.722, 0.581, 5.826], [2.879, 9.646, 8.627], [9.186, 10.784, 3.241], [1.784, 4.844, 3.719], [2.474, 4.563, 9.301], [8.75, 1.191, 8.864], [5.401, 2.286, 6.292], [6.552, 3.779, 4.043], [10.31, 6.65, 3.782], [7.722, 8.706, 8.652], [1.854, 6.867, 7.672], [4.956, 0.898, 3.292], [5.699, 3.515, 9.288], [8.823, 4.408, 9.479], [10.782, 1.761, 5.056], [5.062, 7.619, 8.847], [9.959, 3.76, 2.546], [3.807, 5.298, 6.147]]}}, "run_times": ["melt and quench on the learned potential PET-MAD-S 1.6 (with VASP's single points, to correct its pressure), 6 runs (99 to 102 atoms): 2,045 to 4,440 s each on 16 vCPUs (AMD EPYC, Intel Xeon).", "r²SCAN+rVV10 relaxation in VASP, 6 runs (99 to 102 atoms): 900 to 1,760 s each on 16 vCPUs (AMD EPYC).", "r²SCAN response to a field in VASP, 4 runs (99 to 102 atoms): 1,688 to 4,333 s each on 16 vCPUs (AMD EPYC, Intel Xeon).", "r²SCAN+rVV10 force constants in VASP, 4 runs (99 to 102 atoms): 1,929 to 3,248 s each on 16 vCPUs (AMD EPYC, Intel Xeon).", "r²SCAN+rVV10 elastic constants in VASP, 6 runs (99 to 102 atoms): 2,165 to 4,406 s each on 16 vCPUs (AMD EPYC, Intel Xeon).", "HSE06 levels in VASP, 4 runs (99 to 102 atoms): 207 to 465 s each on 16 vCPUs (AMD EPYC, Intel Xeon).", "r²SCAN optical spectrum in VASP, 4 runs (99 to 102 atoms): 1,574 to 3,528 s each on 16 vCPUs (AMD EPYC)."]}